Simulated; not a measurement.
{"formula": "C14H11F2N3S", "space_group": "P-1", "property": "refractive index and optical absorption", "method": {"name": "r²SCAN+rVV10 by independent particles, moved to HSE06's gap, without excitons, local fields, phonons or spin–orbit coupling", "program": "dft", "known_error": "In our tests on three crystals of molecules or rare-gas atoms the refractive index was 6 to 9% too high, partly because their relaxed cells are denser than the measured ones."}, "notes": ["Local fields, which are strong in a molecule or a molecular ion, would lower the index most along its bonds, and can halve the birefringence.", "The onsets rest on HSE06's gap, which is too narrow in such crystals, and leave out excitons, which lower a real edge and so take back much of that error, or reverse it. In our two tests, that gap lay 0.3 and 0.4 eV above the measured edge of absorption.", "Coordinates of k are in the reciprocal axes of the conventional cell.", "The remaining notes are on the crystal's structure and ground state.", "In a crystal of molecules, the gap in r²SCAN+rVV10 was typically 35 to 45% narrower than by G₀W₀ in our tests."], "caution": "The crystal's structure or ground state is in some doubt; see the notes after the results.", "structure": {"cell": {"a": 7.195, "b": 8.709, "c": 10.876, "alpha": 104.57, "beta": 91.94, "gamma": 110.22}, "sites": [["C", "2i", 0.0247, 0.3029, 0.3654], ["C", "2i", 0.0471, 0.8152, 0.4535], ["C", "2i", 0.0753, 0.3025, 0.4903], ["C", "2i", 0.1581, 0.8182, 0.6989], ["C", "2i", 0.1605, 0.4212, 0.2977], ["C", "2i", 0.2232, 0.9349, 0.5249], ["C", "2i", 0.2313, 0.4855, 0.0347], ["C", "2i", 0.2326, 0.639, 0.1169], ["C", "2i", 0.2425, 0.3468, 0.0742], ["C", "2i", 0.2484, 0.483, 0.9055], ["C", "2i", 0.2853, 0.9386, 0.6479], ["C", "2i", 0.3009, 0.1894, 0.2075], ["C", "2i", 0.2689, 0.0631, 0.0771], ["C", "2i", 0.3458, 0.5566, 0.3832], ["H", "2i", 0.0069, 0.8135, 0.3563], ["H", "2i", 0.0725, 0.4809, 0.2569], ["H", "2i", 0.2133, 0.3953, 0.5466], ["H", "2i", 0.1204, 0.9639, 0.0555], ["H", "2i", 0.2231, 0.1274, 0.2762], ["H", "2i", 0.3051, 0.631, 0.4671], ["H", "2i", 0.4268, 0.0307, 0.701], ["H", "2i", 0.3795, 0.0034, 0.0678], ["H", "2i", 0.4602, 0.2542, 0.2441], ["H", "2i", 0.4423, 0.4973, 0.4147], ["H", "2i", 0.4308, 0.6429, 0.3309], ["N", "2i", 0.2198, 0.3165, 0.1879], ["N", "2i", 0.2382, 0.7693, 0.1816], ["N", "2i", 0.2658, 0.4828, 0.7996], ["S", "2i", 0.2977, 0.19, 0.9643], ["F", "2i", 0.2144, 0.821, 0.8198], ["F", "2i", 0.3403, 0.0537, 0.4737]], "relaxed_in": "r²SCAN+rVV10", "starting_structure": "a measured one from the Crystallography Open Database"}, "values": {"refractive_index_at_long_wavelengths": 1.79, "electronic_permittivity": 3.22, "refractive_index_at_589_nm": 1.84, "refractive_index_at_589_nm_by_polarisation": {"at 9° from a": 1.67, "at 40° from b": 1.85, "at 24° from c": 1.99}, "birefringence_at_long_wavelengths": 0.278, "birefringence_at_589_nm": 0.318, "abbe_number": 21, "onset_of_direct_absorption_at_1_per_μm_eV": 4.32, "onset_above_band_gap_eV": 0.03, "onset_of_direct_absorption_at_10_per_μm_eV": 4.32, "direct_absorption_at_589_nm_per_μm": 0, "efficiency_of_an_ideal_solar_cell_0.5_μm_thick_by_direct_absorption_percent": 0.0}, "ground_state": {"method": "r²SCAN+rVV10", "program": "dft", "energy_above_hull_meV_per_atom": 334, "magnetic_order": "none"}, "notes_on_the_results": {"notes": ["Every transition is moved up by 0.78 eV, which makes the least direct gap 4.32 eV, as in HSE06. The band gap in HSE06 is 4.28 eV, and without phonons nothing is absorbed between the two.", "The transition across r²SCAN+rVV10's least direct gap, at the zone-boundary point k = (0, 0, 0.5), is allowed: its Kane energy 2|p|²/m is 1.60 eV, as a mean over polarisations.", "Some polarisation reaches 1 per μm at 4.32 eV, and at 4.68 eV all of them do, a spread of 0.37 eV. The first polarisation lies at 18° from b and the last at 32° from a, 80° apart.", "Up to 11 eV, the mean ε₂, smoothed by 0.1 eV, has 5 peaks, of which the lowest in energy and the most prominent are 2.7 at 4.4 eV, 4.2 at 6.3 eV, 2.0 at 7.7 eV and 2.2 at 9.5 eV.", "The remaining notes are on the crystal's structure and ground state.", "Its volume ends 8% smaller and its cell's a ends 6% shorter than in the measured structure from which it began. The calculation leaves out thermal and zero-point expansion."]}, "run_times": {"this_property": ["HSE06 single point with band energies (62 atoms, 12 k-points, bands at 7 k-points): 33 s on 32 vCPUs (Intel Xeon).", "r²SCAN+rVV10 single point with independent-particle optics (62 atoms, 36 k-points, 251 bands, k·p interpolation between the k-points): 92 s on 16 vCPUs (Intel Xeon).", "r²SCAN+rVV10 single point with independent-particle optics (62 atoms, 36 k-points, 1 k-point for the optics, 94 empty bands): 56 s on 16 vCPUs (Intel Xeon).", "Together these used 57 vCPU-minutes."]}}